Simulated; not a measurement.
{"formula": "BaYbAsCl", "space_group": "R3m", "property": "relaxed structure and formation energy", "method": {"name": "r²SCAN+rVV10", "program": "dft", "known_error": "On compounds with a large volume per atom in our tests, it missed measured formation enthalpies by 0.06 eV per atom and volumes by 1.7% on average. Its competing phases and elements may have used any of our builds. Put on one zero, their energies agreed within 0.13 meV per atom in nine of ten, but about one magnetic run in fifty ended in another state."}, "notes": ["A learned potential took the relaxation's first steps, and DFT finished it. No distortion of lower symmetry was looked for, except any that an order of spins or orbitals brings, so the crystal may be unstable against one.", "The hull is built from a list of measured and predicted phases of these elements, in the same method. Most of those were relaxed by a learned potential and then loosely by DFT, which in a few left the potential's cell as it was.", "The formation energy is relative to bcc Ba, fcc Yb, grey As and Cl₂ molecules.", "Our list of phases has no other structure of this formula, so none was compared.", "r²SCAN binds trivalent Yb too weakly, by about 0.6 eV for each Yb atom beyond its usual error, and divalent YbCl₂ by 0.4, in our tests against measurement."], "caution": "Some of these results are doubtful; see the notes after them.", "structure": {"cell": {"a": 4.404, "c": 21.15}, "sites": [["Ba", "3a", 0, 0, 0], ["Yb", "3a", 0, 0, 0.4873], ["As", "3a", 0, 0, 0.7566], ["Cl", "3a", 0, 0, 0.2358]], "relaxed_in": "r²SCAN+rVV10", "before_relaxation": {"source": "a calculated one from the Open Quantum Materials Database", "space_group": "R3m", "cell": {"a": 4.494, "c": 21.692}, "sites": [["Ba", "3a", 0, 0, 0], ["Yb", "3a", 0, 0, 0.4834], ["As", "3a", 0, 0, 0.7522], ["Cl", "3a", 0, 0, 0.2335]]}}, "values": {"formation_energy_eV_per_atom": -1.924, "energy_above_hull_meV_per_atom": 110, "cohesive_energy_eV_per_atom": 4.13, "band_gap_eV": 0.0, "states_at_fermi_level_per_eV_per_atom": null, "unenhanced_sommerfeld_coefficient_mJ_per_K2_per_mol_of_atoms": null, "density_g_per_cm3": 5.9, "volume_Å3_per_atom": 29.61, "magnetic_order": "ferromagnetic", "kind_of_order_is_decided_in_this_method": false, "net_moment_μB_per_formula_unit": 0.06, "formation_energy_with_spin_orbit_eV_per_atom": -1.916, "band_gap_with_spin_orbit_eV": 0.0, "states_at_fermi_level_with_spin_orbit_per_eV_per_atom": null, "dimensions_of_bonding": 3, "is_polar": true, "nearest_neighbours_Å": {"Yb–As": 2.88, "Yb–Cl": 3.08, "Ba–As": 3.18}, "neighbours": {"Ba": "3 As at 3.18 Å and 3 Cl at 3.27 Å [BaAs₃Cl₃ octahedron, angles 85 to 94°]", "Yb": "3 As at 2.88 Å and 3 Cl at 3.08 Å [YbAs₃Cl₃ octahedron, angles 84 to 100°]", "As": "3 Yb at 2.88 Å and 3 Ba at 3.18 Å", "Cl": "3 Yb at 3.08 Å and 3 Ba at 3.27 Å"}, "lowest_mixture_of_other_formulas": [{"formula": "Yb4As3", "space_group": "I-43d", "share_of_atoms": 0.389, "formation_energy_eV_per_atom": -1.538, "structure_is_from": "the Materials Project"}, {"formula": "Ba2AsCl", "space_group": "R-3m", "share_of_atoms": 0.333, "formation_energy_eV_per_atom": -2.033, "structure_is_by_analogy": true}, {"formula": "BaCl2", "space_group": "Pnma", "share_of_atoms": 0.25, "formation_energy_eV_per_atom": -3.03, "structure_is_from": "the Materials Project"}, {"formula": "Yb", "space_group": "Im-3m", "share_of_atoms": 0.028, "formation_energy_eV_per_atom": -0.03, "lies_below_the_elements_reference": true, "structure_is_from": "the Materials Project"}], "energy_above_that_mixture_meV_per_atom": 110}, "notes_on_the_results": {"notes": ["The values with spin–orbit coupling rest on a further run, with no atom moved and the spins started along c. All the others leave it out. The states vary steeply with energy near the Fermi level, so their average can be far from the density at that level itself.", "Through its 3 As and 3 Cl, Ba shares edges with 6 Ba and 6 Yb, and corners with 6 Yb. Through its 3 As and 3 Cl, Yb shares edges with 6 Ba and 6 Yb, and corners with 6 Ba.", "The magnetic order is undecided, since no order with opposed spins was tried. DFT often gives a metal weak moments that the real one lacks, so this one's may not be real.", "It has no gap, as the valence and conduction bands overlap, by at least 0.13 eV. r²SCAN puts ytterbium's filled 4f states too high, which often closes a gap, and then makes its magnetic order unreliable. In that functional the crystal's electrons nearly fill whole bands, so the real one may well be a semiconductor.", "Its moment on Yb probably comes from its 4f states lying too high, since divalent Yb has none.", "No value is given for the states at the Fermi level or the Sommerfeld coefficient, since the states vary too steeply with energy there for an average to describe them."]}, "run_times": {"relaxation_and_ground_state": ["The learned potential PET-MAD, first guess at the structure, which DFT may not use (4 atoms): 10 s on 4 vCPUs (Intel Xeon).", "r²SCAN+rVV10 single point, 3 runs (4 atoms): from 9 s (256 k-points, light settings) to 15 s (256 k-points, spin-polarised, light settings) on 4 vCPUs (Intel Xeon), summing to 34 s.", "r²SCAN+rVV10 relaxation, 3 runs (4 atoms): from 22 s (320 k-points, spin-polarised, 7 steps) to 75 s (2,048 k-points, spin-polarised, 4 steps) on 16 vCPUs (Intel Xeon), summing to 2.1 min.", "r²SCAN+rVV10 single point (4 atoms, 256 k-points, spin-polarised, light settings): 43 s on 4 vCPUs (Intel Xeon).", "r²SCAN+rVV10 single point with band energies (4 atoms, 2,048 k-points, bands at 213 k-points, spin-polarised): 25 s on 16 vCPUs (Intel Xeon).", "r²SCAN+rVV10 single point with density of states (4 atoms, 1,323 k-points, spin-polarised): 30 s on 16 vCPUs (Intel Xeon).", "r²SCAN+rVV10+SOC single point with density of states (4 atoms, 1,323 k-points): 61 s on 16 vCPUs (Intel Xeon).", "Together these used 70 vCPU-minutes."]}}